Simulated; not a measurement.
{"formula": "C4H10N2S", "space_group": "P2_1/c", "property": "spin–orbit splittings at the band edges", "method": {"name": "r²SCAN with spin–orbit coupling", "program": "dft", "known_error": "In our tests on 11 semiconductors with no atom heavier than tellurium, r²SCAN's split-off energies were typically 5% under the measured ones (in Carrier and Wei, arXiv:cond-mat/0403409), while its gaps are usually too narrow, and its spin splittings have had only one test against measurement (Sakano et al., arXiv:1205.3005)."}, "notes": ["The bands, and so the gap, were made self-consistent with spin–orbit coupling, with no atom moved.", "The crystal has an inversion, which with time reversal keeps every level twofold, so no band's spins are split.", "Coordinates of k are in the reciprocal axes of the conventional cell.", "The remaining notes are on the crystal's structure and ground state.", "In a crystal of molecules, the gap in r²SCAN+rVV10 was typically 35 to 45% narrower than by G₀W₀ in our tests."], "values": {"r²SCAN_gap_without_the_coupling_eV": 4.15, "r²SCAN_gap_with_the_coupling_eV": 4.15, "valence_top_at": "near k = (0.17, 0, 0.08)", "conduction_bottom_at": "near k = (0.27, 0, −0.12)", "valence_spin_splitting_meV": 0, "valence_spin_splitting_coefficient_α_eV_Å": 0, "conduction_spin_splitting_meV": 0, "conduction_spin_splitting_coefficient_α_eV_Å": 0}, "structure": {"cell": {"a": 4.841, "b": 11.53, "c": 11.12, "beta": 105.22}, "sites": [["C", "4e", 0.0071, 0.1364, 0.3275], ["C", "4e", 0.0761, 0.0939, 0.1161], ["C", "4e", 0.3164, 0.243, 0.7379], ["C", "4e", 0.3844, 0.6253, 0.8631], ["H", "4e", 0.0284, 0.644, 0.467], ["H", "4e", 0.0666, 0.5241, 0.3733], ["H", "4e", 0.0958, 0.7122, 0.1443], ["H", "4e", 0.1532, 0.5696, 0.2074], ["H", "4e", 0.1651, 0.1032, 0.4095], ["H", "4e", 0.1996, 0.6257, 0.7818], ["H", "4e", 0.272, 0.0547, 0.1029], ["H", "4e", 0.3121, 0.6353, 0.9476], ["H", "4e", 0.3642, 0.2317, 0.0604], ["H", "4e", 0.492, 0.5415, 0.8654], ["N", "4e", 0.1383, 0.1657, 0.2278], ["N", "4e", 0.4248, 0.2209, 0.6405], ["S", "4e", 0.4058, 0.1578, 0.8672]], "relaxed_in": "r²SCAN+rVV10", "starting_structure": "a measured one from the Crystallography Open Database"}, "ground_state": {"method": "r²SCAN+rVV10", "program": "dft", "energy_above_hull_meV_per_atom": 131, "magnetic_order": "none"}, "notes_on_the_results": {"notes": ["Without the coupling, neither edge is a threefold level that lies clear of the other bands, so no split-off energy is given."]}, "run_times": {"this_property": ["r²SCAN single point, 2 runs (68 atoms): 26 s (20 k-points) and 70 s (72 k-points) on 4 vCPUs (Intel Xeon).", "r²SCAN single point with band energies, 3 runs (68 atoms, 20 k-points): from 11 s (bands at 47 k-points) to 15 s (bands at 26 k-points) on 16 vCPUs (AMD EPYC), summing to 41 s.", "r²SCAN+SOC single point with band energies (68 atoms, 20 k-points, with a search for the band edges over many further k-points): 26 s on 16 vCPUs (Intel Xeon).", "Together these used 24 vCPU-minutes."]}}